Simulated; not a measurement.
{"formula": "CaGaO(BO3)", "space_group": "Ccc2", "property": "point defect", "of": {"defect": "Ga vacancy"}, "method": {"name": "r²SCAN supercell at one k-point, searched from several starting structures in PBEsol, corrected for its size, and set against HSE06's band edges", "program": "VASP 6.6.1, with our DFT code for the band edges and the permittivity, and pydefect 0.10.1 for the correction"}, "notes": ["Charges from +3 to −3 were calculated, in a supercell of 84 atoms whose images lie 10.2 Å apart. There, at one mean-value k-point, away from Γ, VASP relaxed 56 defect structures with PBEsol, and then, with r²SCAN, the best at each charge that the defect held. A relaxation stops, often at its first step in the second functional, once it is predicted to gain under 4 meV more in the first or 8 meV in the second, and that gain is counted. One that runs out of steps may have up to 50 meV left. The size correction (after Kumagai and Oba) uses a static permittivity of 5.7 to 8.0 by axis.", "Only the nearest neighbours are listed, so longer bonds may be left out.", "The remaining notes are on the crystal's structure and ground state.", "The gap in r²SCAN is typically 20 to 30% too narrow, by our tests."], "caution": "Some of these results are doubtful; see the notes after them.", "values": {"stable_charges": null, "transition_levels": null, "formation_energy_with_fermi_level_at_valence_band_top_eV": null, "formation_energy_with_fermi_level_in_mid_gap_eV": null}, "structure": {"cell": {"a": 8.302, "b": 15.485, "c": 5.846}, "sites": [["Ca", "8d", 0.1421, 0.0909, 0], ["Ga", "8d", 0.0178, 0.2941, 0.2731], ["B", "8d", 0.24, 0.3917, 0.5401], ["O", "8d", 0.0368, 0.2288, 0.0182], ["O", "8d", 0.129, 0.0569, 0.5735], ["O", "8d", 0.1528, 0.3701, 0.7333], ["O", "8d", 0.1971, 0.3641, 0.3229]], "relaxed_in": "r²SCAN", "starting_structure": "a measured one from the Crystallography Open Database"}, "ground_state": {"method": "r²SCAN", "program": "our DFT code", "energy_above_hull_meV_per_atom": 10, "magnetic_order": "none"}, "notes_on_the_results": {"notes": ["The band edges are HSE06's, by our DFT code, 5.9 eV apart. Aligned by the mean electrostatic potential, HSE06's valence-band top lies 0.81 eV below r²SCAN's, and its conduction-band bottom 0.38 eV above r²SCAN's, whose gap is 4.66 eV with the supercell's settings. Unless it is said below, a deep level stays put while those edges move, so its depth changes by that edge's shift.", "The defect's levels aren't settled, since at a charge of +2 a run didn't finish or didn't settle, and at a charge of +1 and −1 the whole cell rearranged. Started from the same rearrangement, the perfect supercell gains nothing that matters in PBEsol, so the rearrangement is the defect's own, and reaches too far for this cell.", "The study goes on without counting those runs of the defect, so none of the numbers below is settled. As the Fermi level rises through the gap, the defect's charge goes from +2 to 0, then −1, then −2, then −3. (+2/0) lies 1.70 eV above the valence-band top and 4.16 eV below the conduction-band bottom. It takes more than one electron at once, but there the charge +1 lies 0.08 eV higher, so near that a negative U isn't shown. (0/−1) lies 2.68 eV above the valence-band top and 3.17 eV below the conduction-band bottom. (−1/−2) lies 2.89 eV above the valence-band top and 2.97 eV below the conduction-band bottom. (−2/−3) lies 3.58 eV above the valence-band top and 2.27 eV below the conduction-band bottom.", "At a charge of −3, one O atom nearby moves 1.1 Å away from the site, and then has 1 Ga at 1.76 Å and 2 Ca at 2.10 to 2.35 Å, while 7 other O atoms move 0.6 to 1.0 Å. At a charge of −2, with one unpaired electron and 92% of the atoms' spin on two O, one O atom nearby moves 1.3 Å away from the site, and then has 1 B at 1.35 Å, while 3 other O atoms move 0.7 to 1.3 Å. At a charge of −1, one O atom nearby moves 1.1 Å, and then has 1 O at 1.48 Å, while one other O atom moves 0.8 Å. At a charge of 0, with one unpaired electron and 81% of the atoms' spin on one O, one O atom nearby moves 1.1 Å, and then has 1 O at 1.48 Å, while one other O atom moves 0.7 Å. At a charge of +2, with one unpaired electron and 67% of the atoms' spin on two O, one O atom nearby moves 1.7 Å, into the empty site, and then has 2 O at 1.41 Å.", "Formation energy, not settled: 5.43 eV with the Fermi level in mid-gap (2.32 eV at the valence-band top and −2.70 eV at the conduction-band bottom), under the conditions of growth that favour the defect most, with a chemical potential, counted from the element at 0 K, of −3.57 eV for Ga, in equilibrium with O₂ gas at 1000 K and 1 bar and solid Ga₂O₃ from the Materials Project. Under the conditions that favour it least, it costs 3.39 eV more. Where the energy is below zero, the defect would form until it had moved the Fermi level. These energies put the crystal 10 meV per atom above its competing phases of other formulas, which is within the functional's error, so it is taken as level with them, which narrows the chemical potentials' range or fixes them.", "At a charge of −1 the defect can capture an electron from the conduction-band bottom, which frees 2.97 eV. Its luminescence isn't settled, since its levels aren't, so these numbers are only for information. The atoms then rearrange, by 15.5 amu^½ Å in mass-weighted distance, and give 3.82 eV to phonons, which is more than that, so it gives off no light. Of that relaxation, 0.36 eV is the correction for the cell's size, mostly for the ions' polarisation beyond it. The motion and its forces are only those within the cell. An atom moves by 1.5 Å or more, so that distance is too long if a like site lies nearer. By the forces that set off that motion, the phonons' mean energy is 20 meV, and so the Huang–Rhys factor is 190. The two states' parabolas cross 0.05 eV up, which is the classical barrier to capture without light. Any error in HSE06's gap passes into these energies.", "At a charge of +2, +1 and −1 at least one starting structure didn't settle, or rearranged the whole cell, and is left out. At a charge of −1 or above, the vacancy's holes can bond the anions around it in many ways. So further starting structures brought those anions together, or moved one towards the empty site. The most promising new structures, if any, were also relaxed in r²SCAN, and count where it finds them clearly lower. A still lower one isn't ruled out.", "These further numbers aren't settled. States at a charge of +1 and −1 aren't counted, since the whole cell rearranged. If they are counted, then by r²SCAN's own states, at +3, +2, +1, 0, −1, −2 and −3, (+2/+1) lies 1.19 eV above the valence-band top, (+1/−1) lies 2.18 eV above the valence-band top and (−1/−2) lies 2.44 eV below the conduction-band bottom. The formation energy in mid-gap is then 4.94 eV, under the conditions of growth that favour the defect most."], "on_the_method": {"known_error": "This sort of defect wasn't checked systematically, but donors' levels deeper than 0.1 eV were 0.4 eV from measured ones on average, and anion vacancies' 0.6 eV; formation energies were 0.5 eV off for Schottky and Frenkel pairs, nearly all in halides, and a like calculation of neutral oxygen vacancies was 0.8 eV off."}}, "run_times": {"this_property": ["Our DFT code, r²SCAN single point (28 atoms, 24 k-points): 9 s on 4 vCPUs (Intel Xeon 6975P-C).", "Our DFT code, HSE06 single point with band energies (28 atoms, 24 k-points, bands at 1 k-point): 1.7 min on 16 vCPUs (AMD EPYC).", "Our DFT code, r²SCAN single point with band energies (28 atoms, 48 k-points, bands at 4 k-points): 30 s on 4 vCPUs (AMD EPYC).", "Our DFT code, r²SCAN DFPT Γ-point phonons, permittivity and Born charges with their ground state (28 atoms, 24 k-points, further k-points of its own for the field's response): 82 s on 16 vCPUs (AMD EPYC).", "pydefect, finite-size charge corrections, 68 runs: 2 to 4 s each on 4 vCPUs (AMD EPYC), summing to 2.8 min.", "Its runs, timed or not, include those on the perfect crystal, and any on an element, but not those behind its hull of competing phases."]}}